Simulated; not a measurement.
{"material": "YInO₃/KTaO₃ on KTaO₃(001)", "family": "junctions of perovskite oxides", "design": {"substrate": "KTaO3", "face": "001", "first": "YInO3", "second": "KTaO3"}, "junction": "YInO₃/KTaO₃ on KTaO₃(001)", "structure": "perovskite", "substrate": "KTaO₃", "face": "(001)", "method": {"program": "dft", "version": "0.2.0 for most permittivities and relaxations of superlattices", "settings": "PAW at 520 eV. Each layer is relaxed in r²SCAN as a strained bulk crystal. Its band edges are those of a dielectric-dependent hybrid, which is PBE0 with its share of exact exchange set once to the inverse of the layer's electronic permittivity in r²SCAN. r²SCAN adds the shifts from a finer k-mesh and from spin–orbit coupling. The potentials at the atoms of an r²SCAN superlattice line up the two layers, whose middles are held while the interfaces relax, and the barriers are the mean of its two interfaces'."}, "check_against_measurements": {"summary": "The barrier for holes was compared with five measured junctions (Schafranek et al., 2011; Treske et al., 2015; Baniecki et al., 2017; Kim et al., 2019; Hoffmann et al., 2026), which are too few for a verdict. Two of the five are photoemission values that their authors think 0.3 and 0.4 eV too small, and two more junctions were left out since laboratories disagree. Its mean error was 0.58 eV in a value, more than the measured values' mean size of 0.34 eV, and 0.43 eV in a change between two junctions, which beats predicting no change (0.73 eV) only through one of the five. Two barriers calculated as 1.1 eV were measured as 0.16 and 0.30 eV, and one calculated as −0.54 eV as 0.15 eV. HSE06, which hadn't been chosen beforehand, did better on the same five, with 0.37 eV in a value and 0.16 eV in a change. The barrier for electrons did worse than predicting no change, with a mean error of 1.2 eV on six junctions, whose values were derived from valence offsets and gaps, or from tunnelling fits that their authors call underestimates (Kim et al., 2017 and 2019; Cho et al., 2021). Alloys and the gaps are unchecked.", "properties": {"barrier for holes": {"bar": "missed, with too few cases, an error in a change of 0.43 eV, against a bar of 0.35 and 0.73 for predicting no change, and an error in a value of 0.58 eV, against a bar of 0.17", "least_change_taken_as_resolved": "0.75 eV"}}, "failed": {"barrier for electrons": "an error in a change of 0.83 eV, against a bar of 0.13 and 0.27 for predicting no change"}}, "warnings": "An alloy is one small ordered cell, the interfaces are undoped, and the atoms don't vibrate. Whether a layer could be grown, or would relax its strain, separate or take another structure, is untested. Each bulk layer keeps a centre of inversion, so a ferroelectric is calculated unpolarised. The superlattice's free planes can polarise. In five junctions with a titanate, barring their moves in the plane changed the r²SCAN line-up by up to 0.05 eV. Relaxed in the DFT code's r²SCAN, eleven alloys' lattice constants lay from 0.1% below to 0.8% above the interpolated ones, so an alloy's strains can be out by that much. Two B cations in equal amounts are in rock-salt order, whose gap may be far from a random alloy's. The layers share an AO plane at one interface and a BO₂ plane at the other, and the barriers are the mean of the two. Those planes leave no charge even where the cations' valences differ, so any electron gas is left out.", "definitions": "The barrier for electrons is the second layer's conduction edge less the first's, and that for holes is the first's valence edge less the second's. Of the four methods, the last is the result, and the only one that the check against measurements speaks of. The substrate only sets the lattice in the plane. Strain is positive under tension, against a lattice that in an alloy is interpolated linearly between calculated ones.", "barriers_from_the_first_layer_into_the_second_eV": {"r²SCAN": {"electrons": -1.112, "holes": 0.363}, "HSE06": {"electrons": -1.027, "holes": 0.381}, "dielectric-dependent hybrid": {"electrons": -1.091, "holes": 0.184}, "that hybrid with spin–orbit coupling": {"electrons": -1.239, "holes": 0.185}}, "calculated_alignment": "staggered (type II)", "layers": [{"material": "YInO₃", "is_an_ordered_model_of_an_alloy": false, "strains_along_the_cell_vectors_in_the_plane_percent": [-0.58, -0.58], "principal_strains_in_the_plane_percent": [-0.58, -0.58], "strain_along_the_growth_percent": 1.43, "mean_bonds_A": {"In–O": 2.165}, "mean_B_O_B_angles_degrees": {"in the plane": 138.1, "across the plane": 132.7}, "electronic_permittivity_r2scan": 4.22, "share_of_exact_exchange": 0.237, "orbitals_of_the_edges_r2scan": {"valence": {"O 2p": 0.941, "In 4d": 0.056}, "conduction": {"O 2s": 0.269, "O 2p": 0.133, "In 5s": 0.339, "Y 4s": 0.01, "Y 5s": 0.247}}, "gap_eV": {"r²SCAN": 3.375, "HSE06": 4.225, "dielectric-dependent hybrid": 4.829, "that hybrid with spin–orbit coupling": 4.828}, "structure_before_relaxing_A": {"symbols": ["O", "O", "O", "O", "O", "O", "O", "O", "O", "O", "O", "O", "In", "In", "In", "In", "Y", "Y", "Y", "Y"], "cell": [[5.643, 0.0, 0.0], [0.0, 5.643, 0.0], [0.0, 0.0, 8.055132]], "positions": [[1.269675, 1.551825, -0.20138], [4.091175, 1.269675, 0.20138], [1.551825, 4.373325, -0.20138], [4.373325, 4.091175, 0.20138], [0.282147, 0.0, 2.013783], [2.539353, 2.8215, 2.013783], [1.269675, 1.551825, 4.228946], [4.091175, 1.269675, 3.826186], [1.551825, 4.373325, 4.228946], [4.373325, 4.091175, 3.826186], [-0.282147, 0.0, 6.041349], [3.103647, 2.8215, 6.041349], [0.0, 0.0, 0.0], [2.8215, 2.8215, 0.0], [0.0, 0.0, 4.027566], [2.8215, 2.8215, 4.027566], [2.8215, 0.0, 2.013783], [0.0, 2.8215, 2.013783], [2.8215, 0.0, 6.041349], [0.0, 2.8215, 6.041349]]}, "structure_after_relaxing_A": {"symbols": ["O", "O", "O", "O", "O", "O", "O", "O", "O", "O", "O", "O", "In", "In", "In", "In", "Y", "Y", "Y", "Y"], "cell": [[5.643, 0.0, 0.0], [0.0, 5.643, 0.0], [0.0, 0.0, 8.142162]], "positions": [[1.083764, 1.734567, 7.533282], [3.905264, 1.086933, 0.60888], [1.737736, 4.556067, 7.533282], [4.559236, 3.908433, 0.60888], [0.802826, 0.385265, 2.03554], [2.018674, 3.206765, 2.03554], [1.083764, 1.734567, 4.679961], [3.905264, 1.086933, 3.462201], [1.737736, 4.556067, 4.679961], [4.559236, 3.908433, 3.462201], [4.840174, -0.385265, 6.106621], [3.624326, 2.436235, 6.106621], [0.0, 0.0, 0.0], [2.8215, 2.8215, 0.0], [-0.0, 0.0, 4.071081], [2.8215, 2.8215, 4.071081], [2.933624, -0.328672, 2.03554], [-0.112124, 2.492828, 2.03554], [2.709376, 0.328672, 6.106621], [0.112124, 3.150172, 6.106621]]}}, {"material": "KTaO₃", "is_an_ordered_model_of_an_alloy": false, "strains_along_the_cell_vectors_in_the_plane_percent": [0.0, 0.0], "principal_strains_in_the_plane_percent": [0.0, 0.0], "strain_along_the_growth_percent": -0.0, "mean_bonds_A": {"Ta–O": 1.995}, "mean_B_O_B_angles_degrees": {"in the plane": 180.0, "across the plane": 180.0}, "electronic_permittivity_r2scan": 4.91, "share_of_exact_exchange": 0.204, "orbitals_of_the_edges_r2scan": {"valence": {"O 2p": 1.0}, "conduction": {"Ta 5d": 1.0}}, "gap_eV": {"r²SCAN": 2.626, "HSE06": 3.579, "dielectric-dependent hybrid": 3.922, "that hybrid with spin–orbit coupling": 3.775}, "structure_before_relaxing_A": {"symbols": ["O", "O", "O", "O", "O", "O", "O", "O", "O", "O", "O", "O", "Ta", "Ta", "Ta", "Ta", "K", "K", "K", "K"], "cell": [[5.643, 0.0, 0.0], [0.0, 5.643, 0.0], [0.0, 0.0, 7.98]], "positions": [[1.269675, 1.551825, -0.19951], [4.091175, 1.269675, 0.19951], [1.551825, 4.373325, -0.19951], [4.373325, 4.091175, 0.19951], [0.282136, 0.0, 1.995], [2.539364, 2.8215, 1.995], [1.269675, 1.551825, 4.18951], [4.091175, 1.269675, 3.79049], [1.551825, 4.373325, 4.18951], [4.373325, 4.091175, 3.79049], [-0.282136, 0.0, 5.985], [3.103636, 2.8215, 5.985], [0.0, 0.0, 0.0], [2.8215, 2.8215, 0.0], [0.0, 0.0, 3.99], [2.8215, 2.8215, 3.99], [2.8215, 0.0, 1.995], [0.0, 2.8215, 1.995], [2.8215, 0.0, 5.985], [0.0, 2.8215, 5.985]]}, "structure_after_relaxing_A": {"symbols": ["O", "O", "O", "O", "O", "O", "O", "O", "O", "O", "O", "O", "Ta", "Ta", "Ta", "Ta", "K", "K", "K", "K"], "cell": [[5.643, 0.0, 0.0], [0.0, 5.643, 0.0], [0.0, 0.0, 7.979833]], "positions": [[1.410542, 1.410984, 7.979311], [4.232042, 1.410516, 0.000522], [1.410958, 4.232484, 7.979311], [4.232458, 4.232016, 0.000522], [0.000791, -5.2e-05, 1.994958], [2.820709, 2.821448, 1.994958], [1.410542, 1.410984, 3.990439], [4.232042, 1.410516, 3.989395], [1.410958, 4.232484, 3.990439], [4.232458, 4.232016, 3.989395], [5.642209, 5.2e-05, 5.984875], [2.822291, 2.821552, 5.984875], [0.0, -0.0, 0.0], [2.8215, 2.8215, 0.0], [0.0, -0.0, 3.989917], [2.8215, 2.8215, 3.989917], [2.821659, -0.000217, 1.994958], [-0.000159, 2.821283, 1.994958], [2.821341, 0.000217, 5.984875], [0.000159, 2.821717, 5.984875]]}}], "superlattice": {"thicknesses_A": {"KTaO₃": 21.9, "YInO₃": 26.5}, "atoms_held": [1, 3, 6, 8, 11, 14, 17, 20, 23, 26, 29, 31, 34, 36, 39, 42, 45, 48, 51, 53, 56, 59, 63, 66, 70, 73, 76, 79, 82, 85, 89, 92, 95, 98, 102, 105, 108, 111, 115, 118], "structure_before_relaxing_A": {"symbols": ["O", "O", "O", "O", "O", "O", "O", "O", "O", "O", "O", "O", "O", "O", "O", "O", "O", "O", "O", "O", "O", "O", "O", "O", "O", "O", "O", "O", "O", "O", "O", "O", "O", "Ta", "Ta", "Ta", "Ta", "Ta", "Ta", "Ta", "Ta", "Ta", "Ta", "Ta", "K", "K", "K", "K", "K", "K", "K", "K", "K", "K", "K", "O", "O", "O", "O", "O", "O", "O", "O", "O", "O", "O", "O", "O", "O", "O", "O", "O", "O", "O", "O", "O", "O", "O", "O", "O", "O", "O", "O", "O", "O", "O", "O", "O", "O", "O", "O", "O", "O", "O", "In", "In", "In", "In", "In", "In", "In", "In", "In", "In", "In", "In", "In", "Y", "Y", "Y", "Y", "Y", "Y", "Y", "Y", "Y", "Y", "Y", "Y", "Y"], "cell": [[5.643, 0.0, 0.0], [0.0, 5.643, 0.0], [0.0, 0.0, 48.406567]], "positions": [[1.410542, 1.410984, 48.406045], [1.410542, 1.410984, 7.979311], [1.410542, 1.410984, 15.959144], [4.232042, 1.410516, 7.980355], [4.232042, 1.410516, 15.960188], [1.410958, 4.232484, 48.406045], [1.410958, 4.232484, 7.979311], [1.410958, 4.232484, 15.959144], [4.232458, 4.232016, 7.980355], [4.232458, 4.232016, 15.960188], [0.000791, 5.642948, 1.994958], [0.000791, 5.642948, 9.974791], [0.000791, 5.642948, 17.954624], [2.820709, 2.821448, 1.994958], [2.820709, 2.821448, 9.974791], [2.820709, 2.821448, 17.954624], [1.410542, 1.410984, 3.990439], [1.410542, 1.410984, 11.970272], [1.410542, 1.410984, 19.950105], [4.232042, 1.410516, 3.989395], [4.232042, 1.410516, 11.969228], [4.232042, 1.410516, 19.949061], [1.410958, 4.232484, 3.990439], [1.410958, 4.232484, 11.970272], [1.410958, 4.232484, 19.950105], [4.232458, 4.232016, 3.989395], [4.232458, 4.232016, 11.969228], [4.232458, 4.232016, 19.949061], [5.642209, 5.2e-05, 5.984875], [5.642209, 5.2e-05, 13.964708], [2.822291, 2.821552, 5.984875], [2.822291, 2.821552, 13.964708], [2.822291, 2.821552, 21.944541], [-0.0, -0.0, -0.0], [-0.0, -0.0, 7.979833], [-0.0, -0.0, 15.959666], [2.8215, 2.8215, 7.979833], [2.8215, 2.8215, 15.959666], [-0.0, -0.0, 3.989917], [-0.0, -0.0, 11.96975], [-0.0, -0.0, 19.949583], [2.8215, 2.8215, 3.989917], [2.8215, 2.8215, 11.96975], [2.8215, 2.8215, 19.949583], [2.821659, 5.642783, 1.994958], [2.821659, 5.642783, 9.974791], [2.821659, 5.642783, 17.954624], [5.642841, 2.821283, 1.994958], [5.642841, 2.821283, 9.974791], [5.642841, 2.821283, 17.954624], [2.821341, 0.000217, 5.984875], [2.821341, 0.000217, 13.964708], [0.000159, 2.821717, 5.984875], [0.000159, 2.821717, 13.964708], [0.000159, 2.821717, 21.944541], [1.083764, 1.734567, 23.371201], [1.083764, 1.734567, 31.513363], [1.083764, 1.734567, 39.655525], [3.905264, 1.086933, 24.588961], [3.905264, 1.086933, 32.731123], [3.905264, 1.086933, 40.873285], [3.905264, 1.086933, 0.60888], [1.737736, 4.556067, 23.371201], [1.737736, 4.556067, 31.513363], [1.737736, 4.556067, 39.655525], [4.559236, 3.908433, 24.588961], [4.559236, 3.908433, 32.731123], [4.559236, 3.908433, 40.873285], [4.559236, 3.908433, 0.60888], [0.802826, 0.385265, 26.015621], [0.802826, 0.385265, 34.157783], [0.802826, 0.385265, 42.299945], [2.018674, 3.206765, 26.015621], [2.018674, 3.206765, 34.157783], [2.018674, 3.206765, 42.299945], [1.083764, 1.734567, 28.660042], [1.083764, 1.734567, 36.802204], [1.083764, 1.734567, 44.944366], [3.905264, 1.086933, 27.442282], [3.905264, 1.086933, 35.584444], [3.905264, 1.086933, 43.726606], [1.737736, 4.556067, 28.660042], [1.737736, 4.556067, 36.802204], [1.737736, 4.556067, 44.944366], [4.559236, 3.908433, 27.442282], [4.559236, 3.908433, 35.584444], [4.559236, 3.908433, 43.726606], [4.840174, 5.257735, 21.94454], [4.840174, 5.257735, 30.086702], [4.840174, 5.257735, 38.228864], [4.840174, 5.257735, 46.371026], [3.624326, 2.436235, 30.086702], [3.624326, 2.436235, 38.228864], [3.624326, 2.436235, 46.371026], [-0.0, -0.0, 23.980081], [-0.0, -0.0, 32.122243], [-0.0, -0.0, 40.264405], [2.8215, 2.8215, 23.980081], [2.8215, 2.8215, 32.122243], [2.8215, 2.8215, 40.264405], [2.8215, 2.8215, 0.0], [-0.0, -0.0, 28.051162], [-0.0, -0.0, 36.193324], [-0.0, -0.0, 44.335486], [2.8215, 2.8215, 28.051162], [2.8215, 2.8215, 36.193324], [2.8215, 2.8215, 44.335486], [2.933624, 5.314328, 26.015621], [2.933624, 5.314328, 34.157783], [2.933624, 5.314328, 42.299945], [5.530876, 2.492828, 26.015621], [5.530876, 2.492828, 34.157783], [5.530876, 2.492828, 42.299945], [2.709376, 0.328672, 21.94454], [2.709376, 0.328672, 30.086702], [2.709376, 0.328672, 38.228864], [2.709376, 0.328672, 46.371026], [0.112124, 3.150172, 30.086702], [0.112124, 3.150172, 38.228864], [0.112124, 3.150172, 46.371026]]}, "structure_after_relaxing_A": {"symbols": ["O", "O", "O", "O", "O", "O", "O", "O", "O", "O", "O", "O", "O", "O", "O", "O", "O", "O", "O", "O", "O", "O", "O", "O", "O", "O", "O", "O", "O", "O", "O", "O", "O", "Ta", "Ta", "Ta", "Ta", "Ta", "Ta", "Ta", "Ta", "Ta", "Ta", "Ta", "K", "K", "K", "K", "K", "K", "K", "K", "K", "K", "K", "O", "O", "O", "O", "O", "O", "O", "O", "O", "O", "O", "O", "O", "O", "O", "O", "O", "O", "O", "O", "O", "O", "O", "O", "O", "O", "O", "O", "O", "O", "O", "O", "O", "O", "O", "O", "O", "O", "O", "In", "In", "In", "In", "In", "In", "In", "In", "In", "In", "In", "In", "In", "Y", "Y", "Y", "Y", "Y", "Y", "Y", "Y", "Y", "Y", "Y", "Y", "Y"], "cell": [[5.643, 0.0, 0.0], [0.0, 5.643, 0.0], [0.0, 0.0, 48.406567]], "positions": [[1.077671, 1.534231, 47.858402], [1.410542, 1.410984, 7.979311], [1.409224, 1.406352, 15.927392], [4.232042, 1.410516, 7.980355], [4.23147, 1.410772, 15.993042], [1.57627, 4.511401, 47.832714], [1.410958, 4.232484, 7.979311], [1.406089, 4.228267, 15.919184], [4.232458, 4.232016, 7.980355], [4.227239, 4.229841, 15.98478], [0.110458, 5.6538, 1.927348], [0.000791, 5.642948, 9.974791], [0.104478, 5.625001, 17.951649], [2.717305, 2.824124, 2.064651], [2.820709, 2.821448, 9.974791], [2.695736, 2.835041, 17.948127], [1.405055, 1.382068, 4.036481], [1.410542, 1.410984, 11.970272], [1.406578, 1.417087, 20.146312], [4.235007, 1.387751, 3.968658], [4.232042, 1.410516, 11.969228], [4.180308, 1.355759, 19.733579], [1.39123, 4.222272, 4.035558], [1.410958, 4.232484, 11.970272], [1.571217, 4.39348, 20.232838], [4.237485, 4.227267, 3.968764], [4.232458, 4.232016, 11.969228], [4.325377, 4.16903, 19.771892], [5.623799, -0.006761, 5.984191], [5.642209, 5.2e-05, 13.964708], [2.83275, 2.816929, 6.000866], [2.822291, 2.821552, 13.964708], [3.189297, 2.620045, 21.788657], [-0.123421, -0.014763, -0.015428], [0.0, 0.0, 7.979833], [0.001847, 0.017804, 15.959161], [2.8215, 2.8215, 7.979833], [2.807088, 2.84268, 15.952117], [0.015321, -0.034186, 4.017821], [0.0, 0.0, 11.96975], [-0.060386, 0.100616, 19.961671], [2.826735, 2.785838, 3.966774], [2.8215, 2.8215, 11.96975], [2.859284, 2.949126, 19.94677], [2.790618, 5.586814, 2.072815], [2.821659, 5.642783, 9.974791], [2.803753, 5.6725, 17.905876], [5.660699, 2.758669, 2.071661], [5.642841, 2.821283, 9.974791], [5.643633, 2.832781, 17.904383], [2.825488, -0.012551, 5.993768], [2.821341, 0.000217, 13.964708], [-0.000709, 2.809076, 5.993707], [0.000159, 2.821717, 13.964708], [0.04739, 2.995728, 21.997931], [1.407518, 1.500476, 23.382111], [1.083764, 1.734567, 31.513363], [1.081763, 1.743254, 39.656659], [4.110134, 1.139939, 24.505863], [3.905264, 1.086933, 32.731123], [3.913919, 1.106032, 40.870008], [3.903887, 0.954631, 0.038688], [2.031917, 4.640745, 23.530287], [1.737736, 4.556067, 31.513363], [1.730074, 4.557779, 39.647889], [4.639072, 3.928237, 24.59323], [4.559236, 3.908433, 32.731123], [4.539414, 3.937024, 40.891308], [4.704477, 3.877634, 0.043456], [0.88321, 0.384364, 26.057994], [0.802826, 0.385265, 34.157783], [0.830793, 0.407924, 42.284799], [2.053932, 3.217662, 26.029652], [2.018674, 3.206765, 34.157783], [2.008168, 3.224955, 42.291779], [1.106849, 1.728405, 28.663616], [1.083764, 1.734567, 36.802204], [1.103297, 1.728148, 44.988684], [3.954278, 1.114787, 27.369615], [3.905264, 1.086933, 35.584444], [3.943483, 1.110618, 43.701083], [1.719425, 4.522262, 28.714672], [1.737736, 4.556067, 36.802204], [1.769426, 4.574649, 44.949709], [4.568917, 3.925258, 27.429354], [4.559236, 3.908433, 35.584444], [4.581743, 3.915358, 43.749361], [5.096382, 5.640631, 21.844577], [4.836991, 5.260991, 30.08556], [4.840174, 5.257735, 38.228864], [4.96179, 5.356724, 46.352037], [3.63638, 2.43045, 30.081805], [3.624326, 2.436235, 38.228864], [3.538502, 2.50172, 46.303737], [0.174664, -0.065327, 24.020907], [0.0, 0.0, 32.122243], [0.003715, 0.008659, 40.25848], [2.866197, 2.807436, 24.038772], [2.8215, 2.8215, 32.122243], [2.8172, 2.830863, 40.259027], [2.850967, 2.859185, -0.043577], [0.023476, -0.003152, 28.05118], [0.0, 0.0, 36.193324], [0.048412, 0.00972, 44.30253], [2.842127, 2.829965, 28.049849], [2.8215, 2.8215, 36.193324], [2.797794, 2.826301, 44.300426], [3.017573, 5.329802, 25.906563], [2.933624, 5.314328, 34.157783], [2.95904, 5.326225, 42.302088], [5.560819, 2.478776, 26.045218], [5.530876, 2.492828, 34.157783], [5.513414, 2.502192, 42.29303], [2.766121, 0.35672, 22.000433], [2.70684, 0.325965, 30.091109], [2.709376, 0.328672, 38.228864], [2.721768, 0.344344, 46.403804], [0.129573, 3.155442, 30.080734], [0.112124, 3.150172, 38.228864], [0.056213, 3.144125, 46.386162]]}}, "run_times": ["r²SCAN relaxation of a strained layer in the DFT code, 4 runs (20 atoms): 20 to 94 s each on 16 vCPUs (AMD EPYC, Intel Xeon).", "r²SCAN bands and permittivity of a strained layer in the DFT code, 2 runs (20 atoms): 50 to 151 s each on 16 vCPUs (AMD EPYC, Intel Xeon).", "r²SCAN, HSE06, dielectric-dependent hybrid and spin–orbit levels of a strained layer in the DFT code, 2 runs (20 atoms): 98 to 105 s each on 16 vCPUs (AMD EPYC).", "r²SCAN relaxation of the superlattice (120 atoms): 436 s on 16 vCPUs (Intel Xeon)."]}